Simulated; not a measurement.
{"material": "amorphous Bi₃₅Ti₂₄Al₁₀Te₃₁ oxide", "family": "optical oxide films and glasses", "design": {"base": "Bi", "second": "Ti", "second_percent": 24, "third": "Te", "third_percent": 31, "fourth": "Al", "fourth_percent": 10}, "nominal_atomic_percent": {"Al": 3.6, "Bi": 12.61, "O": 63.96, "Te": 11.17, "Ti": 8.65}, "method": "The learned potential PET-MAD-S 1.6 cooled 6 melts of about 99 atoms (starting temperature 3400 to 4000 K) at 74 to 88 K/ps, with its pressure corrected to DFT's, to 45% of their starting temperature, and then to 300 K in a few ps. r²SCAN+rVV10 then relaxed each glass's atoms and volume at 0 K. Springs kept the hot anions from pairing. So fast a quench leaves more disorder than a real glass has, and the composition may really crystallise or unmix. VASP then calculated the cells in r²SCAN+rVV10 at one k-point, without spin. A cell counts as relaxed if no force is over 0.15 eV/Å. A learned potential proposes how the ions follow a strain or a field, and directions in which it slides are pinned. That can leave one cell's modulus a fifth too high. The moduli are Voigt's averages, an upper bound. Neighbours are counted within 1.32 times the cation's usual distance to its three nearest anions, and their means are over the cations. The mean bond length averages each kind of bond's median. The formation energy is from the elements' crystals and molecules, whose runs had their own cutoff and k-meshes, with no correction. The electrons' responses are plain r²SCAN's. ε∞ and the Born charges are from our DFT code, by perturbation theory on a 3×3×3 mesh, and the ions' part of κ from its r²SCAN+rVV10 forces at one k-point. For the charges and the ions' part, our DFT code first relaxed each cell's atoms and volume again, in r²SCAN+rVV10. ε∞, the other values and any relaxed structure shown are of the cells as VASP had relaxed them. The spectrum is VASP's, of independent electrons on a 2×2×2 mesh, with the empty bands raised by HSE06's shift. Tauc's line is fitted where α is 30,000 to 200,000 per cm, and no gap is given where it ends well below the cells' lowest transitions. The index is at 633 nm, from our DFT code's ε∞, with that spectrum's dispersion.", "check_against_measurements": {"summary": "Against measurements on dense films and bulk glasses of oxides and oxynitrides, this method's mean error, and its root-mean-square error in a change, were: density 1% low and 5% (45 cases); Young's modulus 18% low and 21% (29 cases); index 1% high and 3% (34 cases); dielectric constant κ 3% low and 37% (76 cases); Tauc gap 13% low and 23% (31 cases, and 1 with no value). Over amorphous materials of all sorts, they were 1% high and 2% for 50 bond lengths, and 1% high and 13% for 53 coordination numbers. No formation energy or thermal conductivity was compared. Those cases had ε∞, the Born charges and the forces from VASP, so the index and κ with our DFT code's haven't been compared with measurements.", "properties": {"density": {"bar": "met", "least_change_taken_as_resolved": "12%"}, "Young's modulus": {"bar": "missed, with an error in a change of 21% (23% among films), against a bar of 11% and 64% for predicting no change", "least_change_taken_as_resolved": "26%"}, "refractive index": {"bar": "missed, with an error in a change of 4.1% among films, against a bar of 3.5% and 19% for predicting no change", "least_change_taken_as_resolved": "7%"}, "dielectric constant κ": {"bar": "missed, with an error in a change of 37% (45% among films), against a bar of 15% and 90% for predicting no change", "least_change_taken_as_resolved": "57%"}, "Tauc gap": {"bar": "missed, with an error in a change of 23%, against a bar of 9% and 39% for predicting no change", "least_change_taken_as_resolved": "26%"}, "mean bond length": {"bar": "missed, with an error in a change of 2.7% among films, against a bar of 2% and 22% for predicting no change", "least_change_taken_as_resolved": "4%"}, "mean coordination number": {"bar": "missed, with an error in a change of 13% (15% among films), against a bar of 10% and 69% for predicting no change", "least_change_taken_as_resolved": "17%"}}}, "density_g_per_cm3": {"mean": 6.123, "standard_error": 0.069, "cells": 6}, "youngs_modulus_gpa": {"mean": 54.119, "standard_error": 2.657, "cells": 6}, "refractive_index": {"mean": 2.235, "standard_error": 0.017, "cells": 4}, "static_dielectric_constant": {"mean": 23.072, "standard_error": 1.071, "cells": 4}, "tauc_gap_ev": {"mean": 3.726, "standard_error": 0.025, "cells": 4}, "mean_coordination": {"mean": 4.907, "standard_error": 0.098, "cells": 6}, "mean_bond_length_angstrom": {"mean": 2.084, "standard_error": 0.012, "cells": 6}, "formation_energy_ev_per_atom": {"mean": -1.946, "standard_error": 0.009, "cells": 6}, "reuss_lower_bound_on_youngs_modulus_gpa": 48.753, "neighbours": {"Al": {"O": {"number": 4.429, "median_distance_angstrom": 1.787}}, "Bi": {"O": {"number": 5.88, "median_distance_angstrom": 2.349}}, "O": {"Al": {"number": 0.245, "median_distance_angstrom": 1.787}, "Bi": {"number": 1.161, "median_distance_angstrom": 2.349}, "Te": {"number": 0.65, "median_distance_angstrom": 1.916}, "Ti": {"number": 0.708, "median_distance_angstrom": 1.905}}, "Te": {"O": {"number": 3.742, "median_distance_angstrom": 1.916}}, "Ti": {"O": {"number": 5.173, "median_distance_angstrom": 1.905}}}, "spectrum": {"note": "Near and below the gap it includes the defect states that so fast a quench leaves.", "photon_energy_ev": [2.7, 3.2, 3.7, 4.2, 4.7, 5.2, 5.7, 6.2, 6.7], "epsilon_2": [0.0, 0.0, 0.019, 0.608, 2.207, 3.817, 5.242, 5.887, 6.25]}, "notes_on_the_results": {"remarks": ["HSE06's highest filled and lowest empty levels at Γ, which may be a defect's, lie 3.73, 3.95, 3.93, 3.84 eV apart in the cells. It puts the six levels on each side of the gap 0.92 eV further apart, on average, than r²SCAN does.", "Tauc's line is fitted to the cells' mean r²SCAN spectrum of independent electrons, raised by that much, where α is 30,000 to 200,000 cm⁻¹. α first reaches 10,000 cm⁻¹ at 3.90 eV and 100,000 cm⁻¹ at 4.40 eV.", "The cells' own indices are 2.276, 2.202, 2.215, 2.247, and those cells' mean density is 6.129 g/cm³."]}, "run_times": ["r²SCAN response to a field in our DFT code, 8 runs (97 to 100 atoms): 32 to 43 s each on one H100.", "r²SCAN+rVV10 relaxation in our DFT code, 4 runs (97 to 100 atoms): 219 to 537 s each on 8 vCPUs (Intel Xeon).", "r²SCAN+rVV10 force constants in our DFT code, along moves proposed by the learned potential PET-MAD-S 1.6, 4 runs (97 to 100 atoms): 151 to 431 s each on 8 vCPUs (AMD EPYC, Intel Xeon)."]}